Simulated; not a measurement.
{"property": "how strain changes a hop's barrier", "host": "fcc Cu", "formula": "Cu", "defect": "an interstitial O", "symbol": "O_i", "method": "Plane-wave PAW DFT, in a supercell of 108 sites with 4×4×4 k-points, Methfessel–Paxton smearing of 0.2 eV and the defect's own symmetry, at 0 K and without vibrations, dispersion or spin–orbit coupling. The starts are the lowest form and the highest saddle of the lowest path for long-range travel that a search with elastic bands had found in r²SCAN, without strain and with an older build. PBEsol relaxed the atoms to 0.005 eV/Å without strain, and to 0.01 at each strain of the series. The saddle, to twice those forces, came from a minimum-mode search on 2×2×2 k-points that tested its curvature and order once but not its ends, and was mostly followed by relaxations across that mode and our own Newton steps along it. r²SCAN and RPBE each moved the atoms again, without strain. Each method has its own lattice and elastic constants, and its cutoff's middle is 510 eV in PBEsol, 570 eV in r²SCAN and 510 eV in RPBE. Each relaxed cell was searched for lower electronic states of that symmetry. A strained one starts from the unstrained structure and magnetic order, so another form may come lower under strain. Dipoles come from the stress less the perfect supercell's, averaged over the defect's own symmetry.", "known_error": "This kind missed its check against measurements. The main methods missed five measured migration volumes, all small and four of them in metals, by 93% of their mean size on average, and one in its sign. PBEsol came within 15% on average of ten activation volumes of diffusion in Cu, Ag, Au and Al, but those are mostly the vacancy's formation. Five interstitials' anisotropies at rest in bcc metals came within 4% on average, though four were measured only as one range. No compound or saddle's anisotropy was checked. The k-mesh suits the barrier and the migration volume, in which its error mostly cancels, but is coarse for each state's own relaxation volume and dipole. ", "definitions": "Strain and stress are positive in tension. The conventional cell's a lies along x and its b in the plane of x and y, and tensors are listed as xx, yy, zz, yz, xz and xy. The elastic dipole is minus the formation energy's slope in the strain, with the atoms' chemical potentials fixed. The relaxation volume is that energy's slope in the pressure, where 1 Å³ is 6.24 meV/GPa. It's the crystal's change of volume at a fixed number of sites. An atom's listed neighbours are only its nearest, and may leave out bonds that are over about a tenth longer. The barrier is the saddle's energy over the lowest form's, which needn't lie beside it, and leaves out the defect's formation. The migration dipole is the saddle's less the mean over the lowest form's orientations, and a positive migration volume means that pressure raises the barrier. Under biaxial strain the crystal is a film on the named plane with a free face, and under uniaxial stress a bar along the named direction with free sides, both by linear elasticity. Slopes are for the printed orientation under each equivalent plane or direction. The series takes at each sign the one that lowers the energy most, as if the defect could turn, and does so for the form and the saddle separately, so it gives the easiest copy of this hop, which needn't be enough for long-range travel. The barrier's slopes hold only while a strain splits the lowest form's orientations by less than kT.", "notes": [], "host_crystal": {"space_group": "Fm-3m", "a_b_c_Å": {"PBEsol": [3.563, 3.563, 3.563], "r²SCAN": [3.576, 3.576, 3.576], "RPBE": [3.673, 3.673, 3.673]}, "volume_per_atom_Å3": {"PBEsol": 11.31, "r²SCAN": 11.43, "RPBE": 12.38}, "bulk_modulus_GPa": {"PBEsol": 168, "r²SCAN": 162, "RPBE": 124}, "elastic_constants_in_PBEsol_GPa": {"C11": 210, "C12": 148, "C44": 93}}, "lowest_form": {"structure_in_PBEsol": {"point_group_within_0.04_Å": "m-3m", "in_words": "One O lies between the sites, with 6 Cu at 1.96 Å.", "nearest_atoms_Å": ["O 0.00 0.00 0.00", "Cu -1.96 0.00 0.00", "Cu 0.00 1.96 0.00", "Cu 0.00 0.00 1.96", "Cu 0.00 0.00 -1.96", "Cu 0.00 -1.96 0.00", "Cu 1.96 0.00 0.00"]}, "Bader_charges_and_volumes_in_PBEsol": "O -1.11 e and 8.0 Å³", "elastic_dipole_eV": {"PBEsol": [11.4, 11.4, 11.4, 0.0, 0.0, 0.0], "r²SCAN": [11.5, 11.5, 11.5, 0.0, 0.0, 0.0], "RPBE": [9.6, 9.6, 9.6, 0.0, 0.0, 0.0]}, "relaxation_volume_Å3": {"PBEsol": 10.9, "r²SCAN": 11.4, "RPBE": 12.4}}, "saddle": {"structure_in_PBEsol": {"point_group_within_0.04_Å": "3m", "in_words": "One O lies between the sites, with 3 Cu at 1.84 Å and 1 Cu at 2.10 Å. The host's other largest moves are Cu by 0.38 Å, Cu by 0.38 Å and Cu by 0.38 Å.", "nearest_atoms_Å": ["O 0.00 0.00 0.00", "Cu -0.70 1.55 0.70", "Cu -0.70 -0.70 -1.55", "Cu 1.55 -0.70 0.70", "Cu 1.21 1.21 -1.21"]}, "Bader_charges_and_volumes_in_PBEsol": "O -1.03 e and 8.4 Å³", "elastic_dipole_eV": {"PBEsol": [13.2, 13.2, 13.2, 3.1, 3.1, -3.1], "r²SCAN": [13.2, 13.2, 13.2, 3.1, 3.1, -3.1], "RPBE": [11.1, 11.1, 11.1, 2.6, 2.6, -2.6]}, "relaxation_volume_Å3": {"PBEsol": 12.5, "r²SCAN": 13.1, "RPBE": 14.3}}, "hop": {"largest_moves_between_its_ends": "O by (0.9, 0.9, -0.9) Å", "barrier_eV": {"PBEsol": 0.59, "r²SCAN": 0.61, "RPBE": 0.48}, "migration_dipole_eV": {"PBEsol": [1.8, 1.8, 1.8, 3.1, 3.1, -3.1], "r²SCAN": [1.7, 1.7, 1.7, 3.1, 3.1, -3.1], "RPBE": [1.5, 1.5, 1.5, 2.6, 2.6, -2.6]}, "migration_volume_Å3": {"PBEsol": 1.7, "r²SCAN": 1.7, "RPBE": 1.9}, "slopes_of_the_barrier": {"meV_per_%_of_biaxial_strain": {"(1 1 1), (1 -1 -1), (1 -1 1)": {"PBEsol": 13, "r²SCAN": 12, "RPBE": 9}, "(1 1 -1)": {"PBEsol": -128, "r²SCAN": -127, "RPBE": -107}}, "meV_per_%_of_strain_under_uniaxial_stress": {"[1 0 0], [0 1 0], [0 0 1]": {"PBEsol": -3, "r²SCAN": -3, "RPBE": -3}}}, "classical_rates_with_an_assumed_prefactor_of_1e13_per_s": {"at_400_°C": {"log10_of_hops_per_s": {"PBEsol": 8.6, "r²SCAN": 8.4, "RPBE": 9.4}, "factor_at_1_GPa_of_pressure": {"PBEsol": 0.83, "r²SCAN": 0.83, "RPBE": 0.81}, "range_of_the_methods_in_decades": 1.0}}}, "agreement_of_the_methods": "Each of the defect's volumes and slopes has 3 methods. Of the 5 that aren't close to zero, they agree on every sign, and their range is a median 13% of the largest size.", "series_in_PBEsol": {"hydrostatic_pressure": {"volume_change_%": [-1.5, 0.0, 1.5], "pressure_GPa": [2.62, 0.0, -2.42], "lowest_form": {"mean_distance_from_O_to_its_6_nearest_Cu_Å": [1.946, 1.956, 1.965]}, "saddle": {"mean_distance_from_O_to_its_3_nearest_Cu_Å": [1.829, 1.837, 1.845]}, "barrier_eV": [0.617, 0.59, 0.564]}, "biaxial_strain_on_(1 1 1)_unless_another_is_named": {"strain_%": [-2.0, -1.0, 0.0, 1.0, 2.0], "stress_GPa": [-7.39, -3.45, 0.0, 3.0, 5.6], "volume_change_per_unit_strain": 1.28, "lowest_form": {"mean_distance_from_O_to_its_6_nearest_Cu_Å": [1.942, 1.948, 1.956, 1.964, 1.973]}, "saddle": {"plane": ["(1 1 1)", "(1 1 1)", null, "(1 1 -1)", "(1 1 -1)"], "mean_distance_from_O_to_its_3_nearest_Cu_Å": [1.832, 1.833, 1.837, 1.851, 1.864]}, "barrier_eV": [0.541, 0.572, 0.59, 0.47, 0.363]}, "uniaxial_stress_along_[1 0 0]_unless_another_is_named": {"strain_%": [-1.0, 0.0, 1.0], "stress_GPa": [-0.84, 0.0, 0.92], "volume_change_per_unit_strain": 0.17, "lowest_form": {"mean_distance_from_O_to_its_6_nearest_Cu_Å": [1.954, 1.956, 1.957]}, "saddle": {"mean_distance_from_O_to_its_3_nearest_Cu_Å": [1.836, 1.837, 1.838]}, "barrier_eV": [0.591, 0.59, 0.585]}}, "run_times": ["PBEsol relaxation and search for lower states of the perfect supercell, in the DFT code (108 atoms): 78 s on 16 vCPUs (AMD EPYC).", "PBEsol relaxation and search for lower states, in the DFT code (109 atoms): 204 s on 16 vCPUs (AMD EPYC).", "PBEsol relaxations and searches for lower states under strain of the perfect supercell, in the DFT code, 4 runs (108 atoms): 231 to 404 s each on 16 vCPUs (AMD EPYC).", "PBEsol relaxations and searches for lower states under strain, in the DFT code, 3 runs (109 atoms): 287 to 739 s each on 16 vCPUs (AMD EPYC).", "PBEsol saddle search, in the DFT code (109 atoms): 533 s on 16 vCPUs (AMD EPYC).", "PBEsol saddle search and search for lower states, in the DFT code (109 atoms): 350 s on 16 vCPUs (AMD EPYC).", "PBEsol saddle searches and searches for lower states under strain, in the DFT code (109 atoms): 565 s on 16 vCPUs (AMD EPYC).", "PBEsol saddle searches and searches for lower states under strain, in the DFT code, in which at least one calculation stopped for want of memory, 2 runs (109 atoms): 342 s each on 16 vCPUs (AMD EPYC).", "PBEsol saddle searches and searches for lower states under strain, in the DFT code, 2 runs (109 atoms): 731 to 1,050 s each on 32 vCPUs (AMD EPYC).", "r²SCAN relaxation and search for lower states of the perfect supercell, in the DFT code (108 atoms): 145 s on 16 vCPUs (AMD EPYC).", "r²SCAN relaxation and search for lower states, in the DFT code (109 atoms): 292 s on 16 vCPUs (AMD EPYC).", "r²SCAN saddle search and search for lower states, in the DFT code (109 atoms): 430 s on 16 vCPUs (AMD EPYC).", "RPBE relaxation and search for lower states of the perfect supercell, in the DFT code (108 atoms): 95 s on 16 vCPUs (AMD EPYC).", "RPBE relaxation and search for lower states, in the DFT code (109 atoms): 127 s on 16 vCPUs (AMD EPYC).", "RPBE saddle search and search for lower states, in the DFT code (109 atoms): 349 s on 16 vCPUs (AMD EPYC)."]}